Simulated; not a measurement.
{"subject": "Diffusion of one Cu adatom on Al(111) with Ti in a quarter of its top layer", "series": ["Adatoms on Al(111) with Ti in a quarter of its top layer, in which the adatom changes", "Cu adatoms on Al(111), with a solute in a quarter of its top layer, in which the solute changes"], "substrate": "The cell has Al₆₀Ti₄ and one adatom, in 11.28 × 11.28 Å at 60°, and is 22.4 Å high. It was cut from the fcc crystal (a = 3.990 Å in r²SCAN+rVV10), with close-packed rows along x, and its lowest 32 atoms are held. The added element's arrangement is a chosen model, p(2×2), and wasn't compared with others, such as mixed, clustered or misfitted ones. The clean slab was relaxed in each semilocal method, also from one random shake, which found nothing lower by over 0.02 eV. No other reconstruction was tried, whatever the real face does.", "method": {"r²SCAN+rVV10": "Plane-wave PAW in our DFT code, with a cutoff of 450 eV (the middle of a smooth one), 3 × 3 k-points centred on Γ, Gaussian smearing of 0.15 eV extrapolated to zero, and a dipole correction. Sites and saddles were run without spin, unless a test of each found a lower magnetic state. Each site and saddle is converged to 0.03 eV/Å on DFT's own forces, and each saddle's DFT curvature along its path is negative or nearly zero, unless a doubt says otherwise. Forces had an SCF tolerance of 1e-6 eV an atom, which is looser than the default. Each energy had the default, and the program's search for lower electronic states.", "PBEsol": "Converged in the same way at its own lattice constant (+0.6%), with a cutoff of 420 eV. Its points began at r²SCAN+rVV10's, and it had no search of its own for other sites or paths.", "RPBE": "Converged in the same way at its own lattice constant (+1.9%), with a cutoff of 420 eV. Its points began at r²SCAN+rVV10's, and it had no search of its own for other sites or paths.", "search": "The learned potential PET-MAD-S v1.6.0, corrected to this case's 21 r²SCAN+rVV10 points, proposed the structures. From 9 unlike places it found 4 sites and traced 5 paths between sites, and 3 exchanges with one surface atom, of which DFT followed the lowest if it came within about 0.6 eV of the hops. Every energy here is DFT's, but which sites a saddle joins, and the stability of each point in other directions, rest on that corrected potential. An exchange that DFT didn't follow can still end far below the adatom's lowest site.", "left_out": "The energies have no zero-point or thermal part, and no spin–orbit coupling. The cell is neutral, and the surface has no defects but those named."}, "known_errors": ["No measurement on a strained, capped, alloyed or partly covered metal was compared. Against 87 measured barriers on flat faces, mostly of metals, r²SCAN+rVV10's median error is 26% (0.08 eV), more often too high than too low, which misses our mark of 20%. Between cases that share an adatom or a substrate and differ by over 0.1 eV, it has the right order in 169 of 186 pairs, with a mean error of 47% of the mean difference. The measurements have errors too, and those of different laboratories sometimes differ severalfold. On the 67 that all three have, the median errors are 25% in r²SCAN+rVV10, 26% in PBEsol and 19% in RPBE.", "Against 26 measured adsorption energies of metal atoms, nearly all on metals, r²SCAN+rVV10's median error is 26% (0.53 eV; always guessing the measured median gives 15%), and it binds too strongly in 21. That misses our mark of 10%.", "A harder search from other starts, begun on another potential, was made for 24 random cases of this sort. It changed none of 31 barriers by over 0.03 eV, and 2 more had a value in only one of the searches. Rearranged structures are only met by chance, and it met one over 0.1 eV below the usual search's lowest in 1 of those cases. In one its lowest site was 1.6 eV (20%) higher.", "In 15 random cases on flat metals, two more layers with a finer k-mesh and more vacuum changed barriers by a mean of 0.01 eV (2% of their mean size) and at most 0.03 eV, and adsorption energies by a mean of 0.04 eV (1% or less of their mean size) and at most 0.14 eV. In 1 case the larger cell gave no barrier. In one more the two cells' lowest sites were unlike structures, 2.8 eV apart.", "In 11 random cases on flat metals, a wider cell changed barriers by a mean of 0.01 eV (3% of their mean size) and at most 0.07 eV, and adsorption energies by a mean of 0.04 eV (1% of their mean size) and at most 0.11 eV. In one more the two cells' lowest sites were unlike structures, 1.1 eV apart."], "meanings": "An adsorption energy is from the clean slab and the free atom, and is negative where the atom binds. A barrier for hopping is the highest saddle on the lowest route that was found from the adatom's lowest site to a copy of it, less that site's energy. A structure counts as rearranged, and not as a site, if an atom of the slab has left its place, or if the adatom lies over 2 Å below where it would touch the slab from above (by covalent radii).", "doubts": ["Some of these results are doubtful; see the notes after them."], "energies_eV": {"barrier for hopping, in the easiest direction": {"r²SCAN+rVV10": 0.188, "PBEsol": 0.196, "RPBE": 0.171}, "adsorption energy": {"r²SCAN+rVV10": -3.052, "PBEsol": -3.115, "RPBE": -2.38}, "adsorption energy in the rearranged structure": {"r²SCAN+rVV10": -3.205}}, "agreement_between_methods": ["The barrier for hopping spans 0.025 eV among these 3 methods, or 14% of their mean size.", "The adsorption energy spans 0.735 eV among these 3 methods, or 26% of their mean size.", "They agree on the sign of each energy that more than one of them gives."], "second_code": "r²SCAN+rVV10 single points in VASP, on our DFT code's structures in that functional, at 600 eV and with its own PAW datasets, put the barrier for hopping in the easiest direction at 0.182 eV. That is -0.006 eV (-3%) from our DFT code's, and VASP's largest force on a free atom is 0.03 eV/Å.", "rates_per_second": {"about": "At 25, 100, 250 and 400 °C, for crossing one copy of that saddle from the site that its barrier counts from, by transition-state theory with no tunnelling or recrossing. Every method takes r²SCAN+rVV10's prefactors, which treat the adatom alone, on a held slab, as a quantum harmonic oscillator. The prefactors haven't been checked against measurements, and an error of 0.1 eV in a barrier changes a rate 49-fold at 25 °C and 5.6-fold at 400 °C.", "hopping, in the easiest direction": {"prefactor": "1.7e12, 1.7e12, 1.7e12, 1.7e12 (from vibrations of 2.6, 2.8 and 5.0 THz at the site, and 4.2 and 5.1 THz across the saddle)", "note": "The barrier is under 3 kT from 400 °C in RPBE. The motion is then no longer by separate hops, and the rate is only a scale.", "r²SCAN+rVV10": "1.1e9, 4.9e9, 2.6e10, 6.7e10", "PBEsol": "8.3e8, 3.9e9, 2.2e10, 5.8e10", "RPBE": "2.2e9, 8.4e9, 3.9e10, 9.0e10", "fastest_over_slowest": "2.6, 2.2, 1.7, 1.5"}}, "routes_in_r²SCAN+rVV10": {"barrier for hopping, in the easiest direction": "Routes of this height span the whole plane. On the corrected potential one of them has 4 moves, of 1.8, 1.8, 1.4 and 1.4 Å, and advances by (-2.8, 4.9) Å."}, "sites_and_saddles_in_r²SCAN+rVV10": {"lowest site": {"place": "0.2 Å from an fcc hollow (above no atom of the second layer)", "nearest_neighbours_A": "1 Ti at 2.45, 2 Al at 2.45", "height_over_the_clean_slab's_outermost_atom_A": 1.68, "most_displaced_atom_of_the_slab": "Al, by 0.05 Å", "adatom's_Hirshfeld_moment_muB": 0.0, "change_in_the_work_function_eV": -0.08, "atoms_around_the_adatom_A": "Cu 0.00 0.00 0.00; Ti -1.29 -0.74 -1.94; Al 1.60 -0.76 -1.68; Al 0.14 1.77 -1.68; Al 0.14 -3.16 -1.64; Al -2.68 1.71 -1.64; Al 2.97 1.72 -1.66"}, "saddle of the hop": {"energy_over_the_lowest_site_eV": 0.188, "place": "a bridge", "nearest_neighbours_A": "2 Al at 2.32, 1 Al at 2.78, 1 Ti at 2.99", "height_over_the_clean_slab's_outermost_atom_A": 1.6, "most_displaced_atom_of_the_slab": "Al, by 0.19 Å", "adatom's_Hirshfeld_moment_muB": 0.0, "change_in_the_work_function_eV": -0.07, "adatom's_rough_share_of_the_motion_along_the_path": 0.94, "atoms_around_the_adatom_A": "Cu 0.00 0.00 0.00; Al 0.78 -1.36 -1.71; Al -0.78 1.35 -1.71; Al 2.05 1.18 -1.46; Ti -2.06 -1.19 -1.80; Al 0.72 0.42 -3.92; Al -0.70 -3.69 -1.58; Al -3.55 1.24 -1.58"}, "other site 1": {"energy_over_the_lowest_site_eV": 0.01, "place": "0.2 Å from an hcp hollow (above an atom of the second layer)", "nearest_neighbours_A": "1 Al at 2.44, 1 Ti at 2.45, 1 Al at 2.45", "height_over_the_clean_slab's_outermost_atom_A": 1.68, "most_displaced_atom_of_the_slab": "Ti, by 0.05 Å", "adatom's_Hirshfeld_moment_muB": 0.0, "change_in_the_work_function_eV": -0.08, "atoms_around_the_adatom_A": "Cu 0.00 0.00 0.00; Al 1.61 0.74 -1.69; Ti -1.29 0.73 -1.95; Al 0.16 -1.77 -1.68; Al 0.14 3.16 -1.66; Al -2.68 -1.72 -1.67; Al 2.98 -1.73 -1.67; Al 0.17 -0.11 -4.09"}, "rearranged structure": {"energy_over_the_lowest_site_eV": -0.153, "nearest_neighbours_A": "1 Al at 2.35, 1 Al at 2.46, 1 Al at 2.49, 1 Al at 2.57, 1 Ti at 2.67, 1 Al at 2.71, 1 Al at 2.72, 1 Al at 2.92, 1 Al at 2.93, 1 Ti at 3.10", "height_over_the_clean_slab's_outermost_atom_A": -0.55, "most_displaced_atom_of_the_slab": "Al, by 1.77 Å, with its neighbours 1 Cu at 2.35, 1 Ti at 2.72 Å", "adatom's_Hirshfeld_moment_muB": 0.01, "cell's_moment_muB": 0.45, "change_in_the_work_function_eV": 0.09, "atoms_around_the_adatom_A": "Cu 0.00 0.00 0.00; Al -0.53 0.88 2.11; Al 1.36 -0.68 -1.93; Al -1.53 -0.66 -1.85; Al -0.11 1.78 -1.86; Ti 1.32 -2.31 0.29; Al 2.65 0.19 0.54; Al -1.49 -2.20 0.55; Al 1.26 2.57 0.58; Al -2.87 0.21 0.55; Ti -1.53 2.67 0.32; Al -0.10 -3.10 -1.88; Al 2.72 1.79 -1.89; Al -2.92 1.80 -1.86"}}, "clean_surface": {"work_function_eV": {"r²SCAN+rVV10": 4.19, "PBEsol": 4.15, "RPBE": 3.98}, "top_layer's_d_band_centre_from_the_Fermi_level_eV": {"r²SCAN+rVV10": {"Ti": 1.06}}}, "free_atom": {"moment_muB": {"r²SCAN+rVV10": 1.0, "PBEsol": 1.0, "RPBE": 1.0}}, "notes_on_the_results": {"doubts": ["The search met a structure in which the atom has gone beneath the surface, or displaced or reacted with its atoms, and which is 0.15 eV lower in r²SCAN+rVV10. So any barriers are those of a metastable adatom, and the barrier to that structure, which wasn't calculated, may be lower."]}, "run_times": ["r²SCAN+rVV10 relaxation of a bulk metal in our DFT code (1 atoms): 7 s on 8 vCPUs (AMD EPYC).", "r²SCAN+rVV10 relaxation of a clean slab in our DFT code (64 atoms): 139 s on 16 vCPUs (AMD EPYC).", "search for sites and paths on the learned potential PET-MAD-S v1.6.0 (65 atoms): 290 s on 8 vCPUs (AMD EPYC).", "r²SCAN+rVV10 single points that steer the search in our DFT code, 3 runs (65 atoms): 9 to 14 s each on one H100.", "search for sites and paths on the learned potential PET-MAD-S v1.6.0, corrected to the DFT points so far, 3 runs (65 atoms): 209 to 332 s each on 8 vCPUs (AMD EPYC).", "r²SCAN+rVV10 points that settle a minimum, and its search for lower states, in our DFT code, 3 runs (65 atoms): 30 to 50 s each on one H100.", "r²SCAN+rVV10 points that settle a saddle, and its search for lower states, in our DFT code, 3 runs (65 atoms): 33 to 40 s each on one H100.", "r²SCAN+rVV10 single point of a clean slab, with the search for lower states, in our DFT code (64 atoms): 287 s on 16 vCPUs (AMD EPYC 9755).", "r²SCAN+rVV10 states of a free atom in our DFT code (1 atoms): 31 s on 8 vCPUs (AMD EPYC).", "r²SCAN+rVV10 single points for the adatom's vibrations in our DFT code, 2 runs (65 atoms): 18 to 21 s each on one H100.", "PBEsol relaxation of a bulk metal in our DFT code (1 atoms): 5 s on 8 vCPUs (AMD EPYC).", "PBEsol relaxation of a clean slab in our DFT code, 2 runs (64 atoms): 14 to 130 s each on 16 vCPUs (AMD EPYC, Intel Xeon).", "PBEsol single point of a clean slab, with the search for lower states, in our DFT code (64 atoms): 128 s on 16 vCPUs (Intel Xeon 6975P-C).", "PBEsol states of a free atom in our DFT code (1 atoms): 11 s on 8 vCPUs (AMD EPYC).", "PBEsol points that settle a minimum, and its search for lower states, in our DFT code, 2 runs (65 atoms): 26 s each on one H100.", "PBEsol points that settle a saddle, and its search for lower states, in our DFT code, 2 runs (65 atoms): 29 to 43 s each on one H100.", "RPBE relaxation of a bulk metal in our DFT code (1 atoms): 6 s on 8 vCPUs (AMD EPYC).", "RPBE relaxation of a clean slab in our DFT code, 2 runs (64 atoms): 14 to 85 s each on 16 vCPUs (AMD EPYC).", "RPBE single point of a clean slab, with the search for lower states, in our DFT code (64 atoms): 103 s on 16 vCPUs (AMD EPYC).", "RPBE states of a free atom in our DFT code (1 atoms): 11 s on 8 vCPUs (AMD EPYC).", "RPBE points that settle a minimum, and its search for lower states, in our DFT code, 2 runs (65 atoms): 22 s each on one H100.", "RPBE points that settle a saddle, and its search for lower states, in our DFT code, 2 runs (65 atoms): 24 to 27 s each on one H100."]}